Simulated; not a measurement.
{"formula": "NaSc(SeO3)2", "space_group": "Pnma", "property": "spin–orbit splittings at the band edges", "method": {"name": "r²SCAN with spin–orbit coupling", "program": "dft", "known_error": "In our tests on 11 semiconductors with no atom heavier than tellurium, r²SCAN's split-off energies were typically 5% under the measured ones (in Carrier and Wei, arXiv:cond-mat/0403409), while its gaps are usually too narrow, and its spin splittings have had only one test against measurement (Sakano et al., arXiv:1205.3005)."}, "notes": ["The bands, and so the gap, were made self-consistent with spin–orbit coupling, with no atom moved.", "The crystal has an inversion, which with time reversal keeps every level twofold, so no band's spins are split.", "Coordinates of k are in the reciprocal axes of the conventional cell.", "The remaining notes are on the crystal's structure and ground state.", "The gap in r²SCAN is typically 20 to 30% too narrow, by our tests."], "structure": {"cell": {"a": 12.793, "b": 5.497, "c": 8.149}, "sites": [["Na", "4c", 0.1073, 0.25, 0.0129], ["Sc", "4c", 0.4008, 0.25, 0.2008], ["Se", "4c", 0.2081, 0.25, 0.4952], ["Se", "4c", 0.4293, 0.25, 0.7826], ["O", "4c", 0.336, 0.25, 0.4383], ["O", "4c", 0.476, 0.25, 0.9766], ["O", "8d", 0.0037, 0.5131, 0.1974], ["O", "8d", 0.2102, 0.0079, 0.625]], "relaxed_in": "r²SCAN", "starting_structure": "a measured one from the Crystallography Open Database"}, "values": {"r²SCAN_gap_without_the_coupling_eV": 4.32, "r²SCAN_gap_with_the_coupling_eV": 4.31, "valence_top_at": "Γ", "conduction_bottom_at": "zone-boundary point k = (0, 0, 0.5)", "valence_spin_splitting_meV": 0, "valence_spin_splitting_coefficient_α_eV_Å": 0, "conduction_spin_splitting_meV": 0, "conduction_spin_splitting_coefficient_α_eV_Å": 0}, "measured": ["Measured: optical gap 5.5 eV (298 K, UV-vis diffuse reflectance)."], "ground_state": {"method": "r²SCAN", "program": "dft", "energy_above_hull_meV_per_atom": 0, "magnetic_order": "none"}, "notes_on_the_results": {"notes": ["Without the coupling, neither edge is a threefold level that lies clear of the other bands, so no split-off energy is given."]}, "run_times": {"this_property": ["r²SCAN+SOC single point with band energies (40 atoms, 24 k-points, with a search for the band edges over many further k-points): 37 s on 16 vCPUs (AMD EPYC)."]}}